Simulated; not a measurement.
{"material": "Pb(111) on RuSi(110) (caesium chloride structure)", "family": "metal films on silicides and a germanide", "design": {"metal": "Pb(111)", "substrate": "RuSi(110)"}, "interface": "Pb(111) on RuSi(110) (caesium chloride structure)", "metal_structure": "fcc", "model": "A clean film on a clean face, at 0 K. It is strained to a common cell with at least six of its atoms to a layer, and never to a smaller one or a multiple of that, even where the two lattices match, so it usually meets the face at many different sites. The work of adhesion is the work to part them, or twice the metal's surface energy if that is less. The contact angle follows from it by the Young–Dupré equation.", "method": "r²SCAN+rVV10 with PAW at 450 eV, in the DFT code. The learned potential PET-MAD searched for the face's reconstruction and the film's placing, and DFT relaxed the lowest that it found, with the ceramic's lower half held and the film's outer layers rigid. There is no dipole correction. Each material's crystal and surface energy, and an insulator's band edges, were calculated once beforehand, and aren't among this design's timed runs.", "check_against_measurements": {"summary": "No measurement of wetting was found for these crystals, so the values are unchecked. On insulating oxides and halides, the same method's changes were 0.73 J/m² off, against 0.84 for predicting none.", "properties": {}}, "work_of_adhesion_J_per_m2": 0.93, "work_to_part_J_per_m2": 1.35, "work_to_part_before_sides_relax_J_per_m2": 1.53, "work_to_part_by_PET_MAD_J_per_m2": 1.21, "given_back_as_sides_relax_J_per_m2": {"film": 0.13, "ceramic": 0.06}, "contact_angle_degrees": 0, "metal_surface_energy_J_per_m2": 0.47, "ceramic_surface_energy_mean_of_both_faces_J_per_m2": 2.08, "first_layer_above_highest_ceramic_atom_angstrom": 2.72, "first_layer_to_nearest_ceramic_atom": {"Pb–Si": {"least_angstrom": 3.06, "mean_angstrom": 3.29, "film_atoms": 7, "film_atoms_near_the_least": 5, "near_means_within_angstrom": 0.35}, "Pb–Ru": {"least_angstrom": 2.83, "mean_angstrom": 3.01, "film_atoms": 7, "film_atoms_near_the_least": 6, "near_means_within_angstrom": 0.35}}, "in_the_top_angstrom_of_a_cell_of_the_bare_face": "1 Si and 1 Ru", "area_angstrom2": 71.8, "film_principal_strains": [0.0063, -0.0414], "angle_as_laid_between_film_shortest_in_plane_bond_and_face_shortest_repeat_degrees": 31.2, "k_mesh": [5, 2, 1], "crystals": ["RuSi is indexed in Pm-3m, with a = 2.908 Å, as DFT relaxed it. It started from the Materials Project's entry mp-381, which PET-MAD relaxed first."], "structure_relaxed_by_PET_MAD": {"cell_angstrom": [[0.0, -5.816, 0.0], [12.338, -2.908, 0.0], [0.0, 0.0, 28.825]], "elements": ["Si", "Si", "Si", "Si", "Si", "Si", "Ru", "Ru", "Ru", "Ru", "Ru", "Ru", "Si", "Si", "Si", "Si", "Si", "Si", "Ru", "Ru", "Ru", "Ru", "Ru", "Ru", "Si", "Si", "Si", "Si", "Si", "Si", "Ru", "Ru", "Ru", "Ru", "Ru", "Ru", "Si", "Si", "Si", "Si", "Si", "Si", "Ru", "Ru", "Ru", "Ru", "Ru", "Ru", "Pb", "Pb", "Pb", "Pb", "Pb", "Pb", "Pb", "Pb", "Pb", "Pb", "Pb", "Pb", "Pb", "Pb", "Pb", "Pb", "Pb", "Pb", "Pb", "Pb", "Pb", "Pb", "Pb", "Pb", "Pb", "Pb", "Pb", "Pb"], "positions_angstrom": [[6.172, -4.359, 5.5], [2.059, -4.359, 5.5], [6.172, -7.267, 5.5], [2.059, -1.45, 5.5], [10.284, -4.359, 5.5], [10.284, -7.267, 5.5], [8.226, -5.818, 5.63], [4.114, -5.818, 5.63], [8.226, -2.909, 5.63], [4.114, -2.909, 5.63], [0.001, -2.909, 5.63], [0.001, -0.001, 5.63], [8.225, -4.362, 7.602], [4.113, -4.362, 7.602], [8.225, -7.27, 7.602], [4.113, -1.454, 7.602], [0.0, -1.454, 7.602], [0.0, -4.362, 7.602], [6.169, -5.816, 7.602], [2.056, -5.816, 7.602], [6.169, -2.908, 7.602], [2.056, -2.908, 7.602], [10.282, -5.816, 7.602], [10.282, -2.908, 7.602], [6.168, -4.343, 9.704], [2.056, -4.335, 9.698], [6.169, -1.456, 9.704], [2.056, -1.461, 9.699], [10.281, -4.359, 9.702], [10.282, -7.255, 9.701], [8.238, -5.809, 9.638], [4.116, -5.808, 9.615], [8.212, -2.9, 9.641], [4.112, -2.9, 9.65], [0.004, -2.9, 9.649], [-0.007, 0.008, 9.617], [8.226, -4.358, 11.687], [4.112, -4.4, 11.673], [8.226, -7.258, 11.688], [4.111, -1.395, 11.672], [0.004, -1.405, 11.673], [0.003, -4.391, 11.674], [6.18, -5.804, 11.661], [2.051, -5.801, 11.643], [6.148, -2.896, 11.717], [2.063, -2.893, 11.717], [10.305, -5.803, 11.705], [10.268, -2.894, 11.666], [5.691, -5.793, 14.48], [3.942, -8.724, 14.299], [2.17, -5.814, 14.47], [9.202, -5.795, 14.445], [7.437, -8.703, 14.434], [12.699, -11.636, 14.325], [10.96, -8.709, 14.459], [5.742, -9.568, 17.448], [3.957, -6.657, 17.473], [2.196, -9.563, 17.414], [9.285, -9.579, 17.451], [7.46, -12.483, 17.474], [12.795, -9.57, 17.45], [10.988, -12.483, 17.445], [5.73, -11.474, 20.465], [3.967, -8.565, 20.465], [2.205, -5.657, 20.465], [9.255, -11.474, 20.465], [7.492, -8.565, 20.465], [12.78, -11.474, 20.465], [11.018, -8.565, 20.465], [5.73, -7.596, 23.325], [3.967, -10.504, 23.325], [2.205, -7.596, 23.325], [9.255, -7.596, 23.325], [7.493, -10.504, 23.325], [12.78, -13.412, 23.325], [11.018, -10.504, 23.325]]}, "structure_relaxed_by_DFT": {"cell_angstrom": [[0.0, -5.816, 0.0], [12.338, -2.908, 0.0], [0.0, 0.0, 28.825]], "elements": ["Si", "Si", "Si", "Si", "Si", "Si", "Ru", "Ru", "Ru", "Ru", "Ru", "Ru", "Si", "Si", "Si", "Si", "Si", "Si", "Ru", "Ru", "Ru", "Ru", "Ru", "Ru", "Si", "Si", "Si", "Si", "Si", "Si", "Ru", "Ru", "Ru", "Ru", "Ru", "Ru", "Si", "Si", "Si", "Si", "Si", "Si", "Ru", "Ru", "Ru", "Ru", "Ru", "Ru", "Pb", "Pb", "Pb", "Pb", "Pb", "Pb", "Pb", "Pb", "Pb", "Pb", "Pb", "Pb", "Pb", "Pb", "Pb", "Pb", "Pb", "Pb", "Pb", "Pb", "Pb", "Pb", "Pb", "Pb", "Pb", "Pb", "Pb", "Pb"], "positions_angstrom": [[6.172, -4.359, 5.5], [2.059, -4.359, 5.5], [6.172, -7.267, 5.5], [2.059, -1.45, 5.5], [10.284, -4.359, 5.5], [10.284, -7.267, 5.5], [8.226, -5.818, 5.63], [4.114, -5.818, 5.63], [8.226, -2.909, 5.63], [4.114, -2.909, 5.63], [0.001, -2.909, 5.63], [0.001, -0.001, 5.63], [8.225, -4.362, 7.602], [4.113, -4.362, 7.602], [8.225, -7.27, 7.602], [4.113, -1.454, 7.602], [0.0, -1.454, 7.602], [0.0, -4.362, 7.602], [6.169, -5.816, 7.602], [2.056, -5.816, 7.602], [6.169, -2.908, 7.602], [2.056, -2.908, 7.602], [10.282, -5.816, 7.602], [10.282, -2.908, 7.602], [6.168, -4.345, 9.671], [2.057, -4.34, 9.666], [6.168, -1.454, 9.674], [2.057, -1.46, 9.669], [10.283, -4.358, 9.676], [10.283, -7.255, 9.675], [8.247, -5.807, 9.621], [4.12, -5.807, 9.601], [8.207, -2.899, 9.625], [4.108, -2.9, 9.634], [0.008, -2.9, 9.634], [-0.014, 0.009, 9.605], [8.226, -4.36, 11.685], [4.111, -4.407, 11.685], [8.222, -7.251, 11.677], [4.111, -1.391, 11.672], [0.003, -1.398, 11.673], [-0.0, -4.398, 11.684], [6.193, -5.802, 11.63], [2.051, -5.804, 11.607], [6.139, -2.9, 11.68], [2.062, -2.902, 11.683], [10.317, -5.804, 11.68], [10.251, -2.895, 11.644], [5.632, -5.821, 14.45], [3.92, -8.715, 14.337], [2.139, -5.821, 14.439], [9.132, -5.823, 14.437], [7.469, -8.717, 14.407], [12.678, -11.628, 14.353], [10.992, -8.747, 14.45], [5.771, -9.508, 17.204], [3.985, -6.619, 17.551], [2.233, -9.515, 17.217], [9.311, -9.533, 17.353], [7.494, -12.426, 17.528], [12.817, -9.544, 17.545], [11.023, -12.427, 17.256], [5.714, -11.54, 20.342], [3.952, -8.632, 20.342], [2.189, -5.724, 20.342], [9.24, -11.54, 20.342], [7.477, -8.632, 20.342], [12.765, -11.54, 20.342], [11.002, -8.632, 20.342], [5.714, -7.663, 23.202], [3.952, -10.571, 23.202], [2.189, -7.663, 23.202], [9.24, -7.663, 23.202], [7.477, -10.571, 23.202], [12.765, -13.479, 23.202], [11.002, -10.571, 23.202]]}, "work_of_adhesion_is_capped": "The calculated work to part is larger than the metal's own work of cohesion, so the work of adhesion is the latter. The work to part is the interface's, and a margin of under about 0.1 J/m² doesn't settle which would break first.", "run_times": ["search of a film's placings with PET-MAD (76 atoms): 52 s on 16 vCPUs (AMD EPYC).", "r²SCAN+rVV10 relaxation of a slab, 5 runs (28 to 76 atoms): 55 to 260 s each on 16 vCPUs (AMD EPYC)."]}